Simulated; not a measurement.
{"formula": "Cs3Np3SnS8", "space_group": "R-3m", "property": "band gap", "method": {"name": "HSE06, without phonons or spin–orbit coupling", "program": "dft", "known_error": "In our tests HSE06 left no gap in two magnets that are measured to have one of about 1 eV or more."}, "notes": ["The calculation keeps the crystal's symmetry, so it could miss a gap that needs orbitals or charges to order, or atoms to pair.", "The remaining notes are on the crystal's structure and ground state.", "A partly filled 5f shell has several states in r²SCAN, and a calculation can end in one that is up to 0.1 eV per atom above the lowest, with another gap and another ranking of the magnetic orders.", "The ground state's moments on neptunium are the spins alone, without the orbital moments that spin–orbit coupling brings. The real moments on neptunium, and their order, may be quite different, or they may vanish.", "r²SCAN puts the filled 5f levels of neptunium too high and the empty ones too low, which can close a gap.", "r²SCAN+rVV10 can give a metal moments that are too large, or that the real one lacks, and can choose the wrong order."], "caution": "The crystal's structure or ground state is in some doubt; see the notes after the results.", "structure": {"cell": {"a": 8.18, "c": 24.239}, "sites": [["Cs", "9d", 0.5, 0, 0.5], ["Np", "9e", 0.5, 0, 0], ["Sn", "3a", 0, 0, 0], ["S", "6c", 0, 0, 0.2724], ["S", "18h", 0.17, 0.83, 0.6078]], "relaxed_in": "r²SCAN+rVV10", "starting_structure": "a calculated one from the Alexandria database"}, "values": {"band_gap_eV": 0.0}, "ground_state": {"method": "r²SCAN+rVV10", "program": "dft", "energy_above_hull_meV_per_atom": 52, "band_gap_eV": 0.0, "band_gap_with_spin_orbit_eV": 0.0, "magnetic_order": "antiferromagnetic", "kind_of_order_is_decided_in_this_method": false}, "notes_on_the_results": {"notes": ["The remaining notes are on the crystal's structure and ground state.", "The magnetic order is undecided, since the lowest states are too close to rank with confidence.", "Spin–orbit coupling takes the ground state's density of states at the Fermi level from 0.32 to 0.41 per eV per atom."]}, "run_times": {"this_property": ["HSE06 single point with band energies, 2 runs (30 atoms, 25 k-points, bands at 5 k-points, spin-polarised): 31 to 86 min each on 32 vCPUs (Intel Xeon).", "PBEsol+U single point, 3 runs (30 atoms, 4 k-points, spin-polarised): 43 s to 2.7 min each on 4 vCPUs, summing to 4.5 min.", "PBEsol+U search for the lowest filling of the orbitals (30 atoms, 4 k-points, spin-polarised, light settings): 92 s on 4 vCPUs (Intel Xeon).", "Together these used 63 vCPU-hours."]}}